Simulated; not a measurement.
{"formula": "Ga2SnBi2", "space_group": "I4/mmm", "property": "orbital make-up of the electronic states", "method": {"name": "r²SCAN+rVV10, with Löwdin's projections of the states", "program": "our DFT code", "known_error": "In our tests on 61 crystals, our DFT code and VASP agreed within 0.05 eV on a centre and 1 point on a share nine times in ten, but another choice of orbitals often changes a share by 10 to 60% of itself, and typically moves a centre by 0.1 eV, or by 0.3 for an early metal's d and 0.7 for a metal's p."}, "notes": ["Our DFT code projects the states on free atoms' orbitals, made orthogonal by Löwdin's method, and our own script averages over energy, so counts and shares are approximate.", "A shell's centre is the mean energy of the middle 80% of its filled states, over all its element's atoms, and its marks are the means around their 10% and 90% points. Its count includes its share of the bonds, so a formally empty shell has one too.", "Energies are from the Fermi level, and states are counted down to −17 eV. A shell may have gaps between its marks, so its centre is a mean and needn't be a level. Weight in a distant band can pull a mark far out, and the centre too.", "Densities of states are of both spins, and are converged to about 5%, except beside narrow peaks and in dips. Those at the Fermi level are averaged over about 0.1 eV, so beside a steep edge they take in its tail.", "The rest of the states lies in shells that aren't named, such as most elements' outer s, or in no orbital, as between the atoms.", "These states are calculated without spin–orbit coupling, which would split Bi 6p and Sn 5p."], "structure": {"cell": {"a": 3.86, "c": 17.281}, "sites": [["Ga", "4d", 0, 0.5, 0.25], ["Sn", "2a", 0, 0, 0], ["Bi", "4e", 0, 0, 0.3949]], "relaxed_in": "r²SCAN+rVV10", "starting_structure": "a calculated one from the Alexandria database"}, "values": {"filled_shells": {"Ga 4s": {"electrons_per_atom": 1.3, "centre_eV": -5.53, "lower_mark_eV": -9.5, "upper_mark_eV": -1.3}, "Ga 4p": {"electrons_per_atom": 1.9, "centre_eV": -3.84, "lower_mark_eV": null, "upper_mark_eV": -0.5}, "Sn 5s": {"electrons_per_atom": 1.7, "centre_eV": -6.61, "lower_mark_eV": -9.4, "upper_mark_eV": -1.9}, "Sn 5p": {"electrons_per_atom": 2.3, "centre_eV": -3.16, "lower_mark_eV": null, "upper_mark_eV": -0.6}, "Bi 6s": {"electrons_per_atom": 1.8, "centre_eV": -10.7, "lower_mark_eV": -12.4, "upper_mark_eV": -4.6}, "Bi 6p": {"electrons_per_atom": 2.9, "centre_eV": -2.99, "lower_mark_eV": -7.5, "upper_mark_eV": -0.5}}, "states_at_the_fermi_level_per_eV_per_atom": 0.44, "mean_states_per_eV_per_atom_in_ranges_from_the_fermi_level": {"−1.5 to 0 eV": 0.54, "−0.3 to 0 eV": 0.46, "0 to 0.3 eV": 0.43, "0 to 1.5 eV": 0.49}, "shares_at_the_fermi_level_percent": {"Bi 6p": 41, "Ga 4p": 26, "Sn 5p": 15, "Ga 4s": 8, "Bi 6s": 4, "Sn 5s": 3, "the rest": 3}, "states_at_the_fermi_level_per_eV_per_atom_of_its_element": {"Ga 4s": 0.09, "Ga 4p": 0.29, "Sn 5s": 0.071, "Sn 5p": 0.33, "Bi 6s": 0.039, "Bi 6p": 0.45}}, "ground_state": {"method": "r²SCAN+rVV10", "program": "our DFT code", "energy_above_hull_meV_per_atom": 176, "magnetic_order": "none"}, "notes_on_the_results": {"notes": ["Part of Ga 4p lies far down, among the s bands, which pull its lower mark down to −10.5 eV, so that isn't given as a value.", "Part of Sn 5p lies far down, among the s bands, which pull its lower mark down to −10.2 eV, so that isn't given as a value.", "Within 1.5 eV of the Fermi level the density of states, per eV and atom and averaged over about 0.1 eV, is highest (0.59) at −0.55 eV. Within 1.5 eV of the Fermi level it is lowest (0.43) at +0.15 eV."]}, "run_times": {"this_property": ["Our DFT code, r²SCAN+rVV10 single point with density of states (5 atoms, 10×10×10 k-mesh, 17×17×17 k-mesh for the density of states): 20 s on 16 vCPUs (AMD EPYC)."]}}